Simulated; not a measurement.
{"formula": "Ag3NbSe4", "space_group": "P-43m", "property": "Pockels effect", "method": {"name": "r²SCAN perturbation theory for χ⁽²⁾, the Raman tensors and the Born charges, and r²SCAN+rVV10 finite displacements for the vibrations at Γ, in a clamped cell at 0 K and at low optical frequency", "program": "The DFT code, with our own scripts for combining those by Veithen, Gonze and Ghosez's formula", "known_error": "In our tests on ten bulk crystals with gaps over 1.5 eV in r²SCAN, a main entry was typically 16% from the measured one and 0.6 to 1.3 times it, but three or four times off against films of AlN and GaN, and other entries were rougher."}, "notes": ["r is in Voigt's notation, with x, y and z along a, b and c. Symmetry gives the entries that aren't listed, and all change sign in the inverted crystal.", "Each largest value is over all polarisations of the light and directions of the field. The field's sense, which isn't given, is the one that makes r positive, and its parts' signs follow that.", "A field E changes the refractive index n by −n³rE/2.", "A direction in square brackets is a lattice vector's.", "The remaining notes are on the crystal's structure and ground state.", "r²SCAN+rVV10 puts Cu's and Ag's filled d levels too high, so such a compound's gap is typically 0.6 to 1.1 eV too narrow, and can close."], "values": {"largest_r_pm_per_V": 0.44, "largest_n3r_pm_per_V": 5.74, "largest_n3r_over_the_permittivity_along_the_field_pm_per_V": 0.98, "of_the_largest_r": {"light_polarised": "along [111]", "field": "along [111]", "electrons_part_pm_per_V": 0.61, "ions_part_pm_per_V": -0.16, "clamped_permittivity_along_the_field": 5.88, "vibrations_that_give_most": [{"frequency_cm-1": 116, "part_pm_per_V": -0.46, "kinetic_energy": "38% on Ag, 36% on Se and 27% on Nb"}, {"frequency_cm-1": 281, "part_pm_per_V": 0.19, "kinetic_energy": "59% on Nb and 38% on Se"}, {"frequency_cm-1": 103, "part_pm_per_V": 0.11, "kinetic_energy": "87% on Ag and 13% on Se"}]}, "r_pm_per_V": {"r41": 0.39}, "electrons_parts_pm_per_V": {"r41": 0.52}, "ions_parts_pm_per_V": {"r41": -0.14}, "refractive_index": 2.347}, "structure": {"cell": {"a": 6.126}, "sites": [["Ag", "3c", 0, 0.5, 0.5], ["Nb", "1b", 0.5, 0.5, 0.5], ["Se", "4e", 0.2658, 0.2658, 0.2658]], "relaxed_in": "r²SCAN+rVV10", "starting_structure": "a calculated one, made by putting other elements into a structure from the Materials Project or the Crystallography Open Database and relaxing it with the learned potential PET-OMat"}, "ground_state": {"method": "r²SCAN+rVV10", "program": "dft", "energy_above_hull_meV_per_atom": 23, "magnetic_order": "none"}, "notes_on_the_results": {"notes": ["The electrons' response keeps r²SCAN's own gap, which is about 1.6 eV on its k-mesh, though a mesh can miss the band edges. The cell is clamped, as above its acoustic resonances, so the part that a piezoelectric strain adds is left out.", "The product n³r is largest for about the same light and field as r.", "The ratio of n³r to the clamped permittivity along the field is largest for about the same light and field as r."]}, "run_times": {"this_property": ["r²SCAN DFPT Raman tensors and χ⁽²⁾ with their ground state (8 atoms, 4×4×4 k-mesh, further k-points of its own for the field's response): 1.9 min on 16 vCPUs (Intel Xeon).", "r²SCAN+rVV10 finite-difference Γ-point phonons with their ground state (8 atoms, 5×5×5 k-mesh): 29 s on 16 vCPUs (AMD EPYC).", "r²SCAN DFPT permittivity and Born charges with their ground state (8 atoms, 5×5×5 k-mesh, further k-points of its own for the field's response): 16 s on 16 vCPUs (AMD EPYC).", "Together these used 42 vCPU-minutes."]}}